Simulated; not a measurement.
{"formula": "GeSbSe", "space_group": "Pnna", "property": "Mössbauer parameters", "of": {"nucleus": "121Sb"}, "method": {"name": "r²SCAN+rVV10", "program": "dft", "known_error": "In our tests its isomer shifts missed 16 measured ones by 0.5 mm/s on average, and its quadrupole couplings missed 83 measured ones of various elements, three of them Sb's, by 10% in the median."}, "notes": ["The parameters are for atoms at rest. Velocities are for the γ ray of 37.13 keV. The coupling is eQVzz, for the ground level's tabulated quadrupole moment Q of −543 mb (Stone, IAEA, INDC(NDS)-0833, 2021).", "The isomer shift is against InSb, from the density at the nucleus by a straight line that is fitted to the measured shifts of 16 sites. In our tests that line put InSb itself at +0.47 mm/s, and not at zero. How well it ranks similar crystals hasn't been tested.", "Spin–orbit coupling is left out, which can move the gradients at and beside Sb. In our tests it moved some heavy elements' by next to nothing, and Bi's in Bi₂Se₃ by over half.", "The remaining notes are on the crystal's structure and ground state.", "The gap in r²SCAN+rVV10 is typically 20 to 30% too narrow, by our tests."], "values": {"sites": {"Sb": {"isomer_shift_mm_per_s": -2.39, "quadrupole_coupling_mm_per_s": 8.52, "Vzz_1e21_V_per_m2": -19.4, "asymmetry": 0.24, "Vzz_axis": "at 63° to its shortest bond (to Ge)"}}}, "structure": {"cell": {"a": 5.364, "b": 10.746, "c": 12.353}, "sites": [["Ge", "4c", 0.25, 0, 0.2419], ["Ge", "4d", 0.68, 0.25, 0.25], ["Sb", "8e", 0.0741, 0.5995, 0.8819], ["Se", "8e", 0.075, 0.6464, 0.3803]], "relaxed_in": "r²SCAN+rVV10", "starting_structure": "a guess, made by putting other elements into another crystal's structure, and relaxing or resizing it with learned potentials"}, "ground_state": {"method": "r²SCAN+rVV10", "program": "dft", "energy_above_hull_meV_per_atom": 14, "magnetic_order": "none"}, "notes_on_the_results": {"notes": ["By Löwdin's projections, Sb's valence shell holds 1.73 s and 3.15 p electrons, of which the p orbital along the axis of Vzz holds 1.23 electrons, and the two across it 0.96 each on average. These counts move charge from anions to cations, so they compare only between sites with like neighbours, and to about 0.03 electron. In our tests such counts followed large changes of a gradient, but not always those of about 10%. In a few test crystals an s electron was worth about −19 mm/s of shift, and a p electron +1."]}, "run_times": {"this_property": ["r²SCAN+rVV10 single point with electric field gradients (24 atoms, 60 k-points): 21 s on 16 vCPUs (AMD EPYC).", "r²SCAN+rVV10 single point (24 atoms, 60 k-points): 33 s on 16 vCPUs (AMD EPYC).", "Together these used 14 vCPU-minutes."]}}